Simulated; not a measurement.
{"step": "CH2OH* → CH2* + OH*", "face": "Al₃Sc(111)", "about": "Part of a network of reactions for the thermal atomic layer deposition of Al3Sc on itself. The slab was cut from the crystal at rev-vdW-DF2's lattice (a = 4.094 Å), and is 7.3 Å thick, with its lowest 50% of atoms held and Al and Sc outermost. In rev-vdW-DF2 it had the lowest surface energy of 9 endings of 5 low-index faces that aren't polar, each in its smallest cell, at chemical potentials midway between those of the film's equilibria with its two neighbouring solids. In rev-vdW-DF2's tests of this slab with Cl, CO and an adatom, a finer k-mesh than the energies' moved an energy of adsorption by up to 0.03 eV (2.3%), a wider cell (where the site was the same) by 0.04 eV (2.8%), and more held layers by 0.11 eV (7.6%), where the percentages are of those energies' mean size.", "method": "Plane-wave PAW DFT in our DFT code. rev-vdW-DF2 made the structures and vibrations, from starts that learned potentials proposed, and r²SCAN+rVV10, optB88-vdW and RPBE are single points on those structures. optB88-vdW is close kin to rev-vdW-DF2, so their agreement shows little, and RPBE has no dispersion, so it binds large fragments too weakly. A star marks what is adsorbed. Each fragment is alone in its cell on a clean face, where a film that grows is crowded and rough. Energies are electronic, with no zero-point energy unless they say so. The slab is Al48Sc16, with its lowest 32 atoms held, in a cell of 1.16 nm² by 22.5 Å, with a dipole correction. Its k-mesh is 2×2 shifted for structures and 3×3 shifted for energies, which are extrapolated from a Gaussian smearing of 0.2 eV. Each energy had a search for lower electronic states. rev-vdW-DF2's also tested for a magnet, and the other methods have spin only where it found one. Wavenumbers are with the slab held still, so by the reduced mass the stretch of a bond to one of its atoms is too low, by up to about half where that atom is much the lighter. Reactants and products are each at their lowest found, and apart, from runs that aren't among those timed here. Atoms count as bonded within 1.22 times the sum of their covalent radii plus 0.1 Å, and hollows of different stacking aren't told apart.", "search": "The learned potential PET-MAD began 18 scans and 40 guesses with the bonds half made, and refined the lowest, which it also tried at 24 other places. Another learned potential climbed from 32 copies of the lowest tops. DFT tried 4 of the lowest paths, and a lower one may exist. Moves between sites and conformers are taken to be faster than the step. One calculator jumped between all these structures, which is the likely cause of any warning on its trajectory's energy.", "known_errors": ["Against 15 barriers of small molecules on Ru, Rh, Ir and NiAl, derived from measurements (three are those of functionals that match molecular beams, one of them RPBE), the mean absolute error was 0.41 eV (46% of the mean size) in rev-vdW-DF2, 0.50 (55%) in r²SCAN+rVV10, 0.35 (39%) in optB88-vdW and 0.16 (18%) in RPBE. On average rev-vdW-DF2 put the 7 from the gas 0.56 eV (77%) too low, the 5 splittings on the surface 0.29 eV (31%) too low and the 3 recombinations 0.28 eV (22%) too high. In rev-vdW-DF2, 29 differences between them of over 0.2 eV (0.87 on average) were 58% off, and 86% had the right sign. So rev-vdW-DF2 missed our pass mark (0.2 eV and 25%, with differences under 50% off and 85% right in sign). RPBE met it. Trends between faces are barely tested. No measured case had a halogen, a precursor or a large ligand, or was on Mo or a silicide.", "A random 162 steps were searched again on PET-MAD alone, about three times as hard and from another seed. In rev-vdW-DF2 its top was over 0.1 eV lower (about 14% of a typical barrier) in 24, and that much higher in 11. Only 10 of the lower ones were converged saddles that lead to the products, and those were at most 0.5 eV lower.", "As a test of the program alone, VASP made r²SCAN+rVV10 single points on the same structures for 1099 steps of smaller fragments without spin. Its barriers differed from our DFT code's by a mean 0.004 eV (0.6% of their mean size), and by at most 0.03."], "outcome": "The top is a saddle that was converged on DFT's forces, with a negative curvature along its mode. DFT relaxations from its two sides gave the structures before and after it. Those could stop at 0.05 eV/Å, so either may be a shelf and no true minimum.", "top_above_the_reactants_eV": {"rev-vdW-DF2": 0.54, "r²SCAN+rVV10": 0.6, "optB88-vdW": 0.51, "RPBE": 0.62, "range": "0.11 eV, 19% of their mean size (0.09 eV without RPBE)"}, "reaction_energy_eV": {"rev-vdW-DF2": -1.96, "r²SCAN+rVV10": -2.12, "optB88-vdW": -2.02, "RPBE": -1.72, "range": "0.40 eV, 20% of their mean size (0.16 eV without RPBE)", "signs": "agree"}, "rates": {"about": "By transition-state theory, at kT/h over the highest in free energy of the top and the two sides, with no tunnelling, diffusion or count of equivalent paths. Where two fragments meet, a constant is per site, and is to be multiplied by both coverages. The adsorbate's atoms vibrate harmonically on a rigid slab, with imaginary modes and those under 50 cm⁻¹ raised to that, which understates the entropy of what is loosely bound.", "°C": [200, 300, 400], "forward": {"rev-vdW-DF2_zero_point_change_to_the_top_eV": -0.09, "rev-vdW-DF2_prefactor_over_the_top_at_300_°C_per_s": "3.7e+12", "log10_rate_constant_per_s": {"rev-vdW-DF2": [7.7, 8.6, 9.2], "r²SCAN+rVV10": [7.0, 8.1, 8.8], "optB88-vdW": [8.0, 8.8, 9.4], "RPBE": [6.8, 7.9, 8.6], "range": [1.2, 0.9, 0.8], "range_without_RPBE": [1.0, 0.7, 0.6]}}, "backward": {"rev-vdW-DF2_zero_point_change_to_the_top_eV": -0.01, "rev-vdW-DF2_prefactor_over_the_top_at_300_°C_per_s": "1.5e+13", "log10_rate_constant_per_s": {"rev-vdW-DF2": [-13.5, -8.8, -5.5], "r²SCAN+rVV10": [-15.8, -10.7, -7.2], "optB88-vdW": [-13.8, -9.1, -5.7], "RPBE": [-11.8, -7.4, -4.3], "range": [4.0, 3.3, 2.9], "range_without_RPBE": [2.3, 1.9, 1.7]}}}, "in_rev-vdW-DF2": {"apart": {"CH2OH*": "C to 1 Al and 1 Sc; O to 1 Sc", "CH2*": "C to 2 Al and 1 Sc; H to 1 Sc", "OH*": "O to 2 Al and 1 Sc"}, "along_the_path": {"before": {"eV_against_the_top_on_the_structures_mesh": -0.29, "parting_C1–O4_Å": 1.5, "bonded": "C to 1 Al and 1 Sc; H to 1 Sc; O to 1 Al"}, "top": {"eV_against_the_top_on_the_structures_mesh": 0.0, "parting_C1–O4_Å": 1.9, "bonded": "C to 1 Al and 1 Sc; H to 1 Sc; O to 1 Al"}, "after": {"eV_against_the_top_on_the_structures_mesh": -2.23, "parting_C1–O4_Å": 3.22, "bonded": "C to 2 Al and 1 Sc; H to 1 Sc; O to 2 Al and 1 Sc"}}, "at_the_top": {"bonds_to_the_slab_Å": {"C1–Al(s)": [2.1], "C1–Sc(s)": [2.31], "H2–Sc(s)": [2.17], "O4–Al(s)": [1.89]}, "own_bonds_Å": {"C1–H2": 1.12, "C1–H3": 1.1, "O4–H5": 0.98}, "bader_charge_e": -1.27, "bader_charges_e": {"C1": -0.69, "H2": 0.01, "H3": 0.07, "O4": -1.2, "H5": 0.53}, "work_function_eV": {"clean": 4.43, "with_it": 4.15}, "d_band_centre_of_the_bonded_atoms_when_clean_eV": 1.95, "largest_move_of_a_slab_atom_Å": 0.25, "wavenumbers_cm-1": "429i 125 135 304 390 415 506 559 761 842 969 1380 2818 3019 3552", "structure_Å": "C1 0.00 0.00 1.51; H2 0.70 -0.78 1.89; H3 -0.08 0.73 2.33; O4 -1.56 -0.96 1.99; H5 -2.18 -0.36 2.46; Sc(s) 0.92 -1.23 -0.22; Al(s) -0.47 1.27 -0.10; Al(s) -2.05 -1.39 0.22"}}, "run_times": ["a search for a fragment's poses with the learned potential PET-MAD (69 atoms): 170 s on 16 vCPUs (AMD EPYC).", "a search for a step's saddles with the learned potential PET-MAD (69 atoms): 1,188 s on 16 vCPUs (Intel Xeon).", "rev-vdW-DF2 search for a saddle and its ends in our DFT code, with the learned potential PET-MAD choosing the steps, 2 runs (69 atoms): 341 to 488 s each on 16 vCPUs (AMD EPYC, Intel Xeon).", "rev-vdW-DF2 relaxation of a slab in our DFT code (64 atoms): 17 s on 16 vCPUs (AMD EPYC).", "rev-vdW-DF2 single point on a slab in our DFT code, with a search for lower electronic states, 3 runs (64 to 69 atoms): 12 to 424 s each on 16 vCPUs (AMD EPYC, Intel Xeon).", "r²SCAN+rVV10 single point on a slab in our DFT code, with a search for lower electronic states, 2 runs (64 to 69 atoms): 66 to 69 s each on 16 vCPUs (AMD EPYC).", "optB88-vdW single point on a slab in our DFT code, with a search for lower electronic states, 2 runs (64 to 69 atoms): 22 to 29 s each on 16 vCPUs (AMD EPYC).", "RPBE single point on a slab in our DFT code, with a search for lower electronic states, 2 runs (64 to 69 atoms): 25 to 26 s each on 16 vCPUs (AMD EPYC).", "searches for saddles and their ends with a learned potential, and not DFT (69 atoms): 15 s on one shared H100.", "rev-vdW-DF2 force constants of an adsorbate by finite differences in our DFT code (69 atoms): 315 s on 16 vCPUs (Intel Xeon)."]}